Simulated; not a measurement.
{"formula": "Ba2PdPoO6", "space_group": "Fm-3m", "property": "orbital make-up of the electronic states", "method": {"name": "r²SCAN, with Löwdin's projections of the states", "program": "our DFT code", "known_error": "In our tests on 61 crystals, our DFT code and VASP agreed within 0.05 eV on a centre and 1 point on a share nine times in ten, but another choice of orbitals often changes a share by 10 to 60% of itself, and typically moves a centre by 0.1 eV, or by 0.3 for an early metal's d and 0.7 for a metal's p."}, "notes": ["Our DFT code projects the states on free atoms' orbitals, made orthogonal by Löwdin's method, and our own script averages over energy, so counts and shares are approximate.", "A shell's centre is the mean energy of the middle 80% of its filled states, over all its element's atoms, and its marks are the means around their 10% and 90% points. Its count includes its share of the bonds, so a formally empty shell has one too.", "What a shell has below the lowest energy that is counted, as in the 2s bands of N, O and F, is left out, so its count can be short.", "Energies are from the valence-band top, and states are counted down to −12 eV, or −17 for Ba 5p. A shell may have gaps between its marks, so its centre is a mean and needn't be a level. Weight in a distant band can pull a mark far out, and the centre too.", "The shares of the highest filled and the lowest empty state are means over any states that are degenerate with them. Those within 0.3 eV can differ, since a flatter band nearby can outweigh that state.", "The rest of the states lies in shells that aren't named, such as most elements' outer s, or in no orbital, as between the atoms. Most metals' empty p shells aren't projected on, so their neighbours' counts and shares take in part of that weight.", "The empty d shell of Ba is projected on for the shares, and not for the counts.", "The d shell of Ba is wide enough to take in part of the neighbours' states, so its weight in the filled states can be too high.", "These states are calculated without spin–orbit coupling, which would split Ba 5p and Po 6p, and could mix or swap the make-up of the band edges.", "The remaining notes are on the crystal's structure and ground state.", "Nearly all the compounds of Po from which the hull is built are copies of like elements' compounds, so a missing competing phase is likelier than usual.", "The ground state's two gaps alone don't show whether spin–orbit coupling has inverted the bands.", "Without spin–orbit coupling, the gap in r²SCAN of a compound of Pb, Bi or Po can be far wider than the real one, as it is in PbTe and Bi₂Te₃.", "With spin–orbit coupling a gap in r²SCAN is usually too narrow, unless the bands are inverted, so it needn't be nearer the real one than the gap without."], "values": {"filled_shells": {"Ba 5p": {"electrons_per_atom": 5.9, "centre_eV": -11.72, "lower_mark_eV": -11.9, "upper_mark_eV": -11.0}, "Pd 4d": {"electrons_per_atom": 7.9, "centre_eV": -3.79, "lower_mark_eV": -6.2, "upper_mark_eV": -1.1}, "Po 6p": {"electrons_per_atom": 1.5, "centre_eV": -5.91, "lower_mark_eV": -7.0, "upper_mark_eV": -2.6}, "O 2p": {"electrons_per_atom": 5.0, "centre_eV": -2.98, "lower_mark_eV": -6.0, "upper_mark_eV": -1.3}}, "shares_within_0.3_eV_of_the_valence_band_top_percent": {"O 2p": 70, "Pd 4d": 6, "Po 6p": 1, "the rest": 23}, "shares_within_0.3_eV_of_the_conduction_band_bottom_percent": {"Pd 4d": 44, "O 2p": 34, "Po 6p": 11, "the rest": 11}, "shares_of_the_highest_filled_state_percent": {"O 2p": 75, "the rest": 25}, "shares_of_the_lowest_empty_state_percent": {"Pd 4d": 45, "O 2p": 32, "Po 6p": 12, "the rest": 11}}, "structure": {"cell": {"a": 8.385}, "sites": [["Ba", "8c", 0.25, 0.25, 0.25], ["Pd", "4a", 0, 0, 0], ["Po", "4b", 0.5, 0.5, 0.5], ["O", "24e", 0.2429, 0, 0]], "relaxed_in": "r²SCAN", "starting_structure": "a guess, made by putting other elements into another crystal's structure, with its cell estimated from like compounds, by learned potentials and a fit to DFT's volumes"}, "ground_state": {"method": "r²SCAN", "program": "our DFT code", "energy_above_hull_meV_per_atom": 0, "magnetic_order": "none"}, "notes_on_the_results": {"notes": ["The highest energy at which Ba 5p holds most of the states is −11.49 eV, and the next band begins 4.45 eV above that."]}, "run_times": {"this_property": ["Our DFT code, r²SCAN single point with density of states, 2 runs (10 atoms, 6×6×6 k-mesh, 12×12×12 k-mesh for the density of states): 10 to 14 s each on 16 vCPUs (Intel Xeon).", "Of these, the runs added for the analysis of the shells (methods run: r²SCAN) used 2.7 vCPU-minutes.", "Of these, the runs added for the analysis of the band edges (methods run: r²SCAN) used 3.7 vCPU-minutes.", "A calculation may also rest on runs that weren't added for it."]}}